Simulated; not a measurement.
{"formula": "ScHf4C3N2", "space_group": "R-3m", "property": "optical response and colour of a metal", "method": {"name": "r²SCAN", "program": "dft", "known_error": "In our tests on 21 metals, its reflectance near 633 nm missed the measured one by 4 percentage points in the median, but by 19 to 28 in copper, TiN and AuAl₂, and in an earlier test by 38 in VN."}, "notes": ["The spectrum is that of independent particles, without local fields or spin–orbit coupling. The free electrons' damping isn't calculated, but taken as 0.1 eV. The transitions between bands are smeared by 0.1 eV, and their lifetimes, which would smooth peaks and dips, are left out.", "A reflectance is a flat surface's at normal incidence, and the colour is that of its mirror reflection in daylight. They and ε are means over polarisations. The film is free-standing and has that mean ε, and the sunlight is AM1.5G. The sphere is far smaller than the wavelength, and a value for a range is a mean over photon energy. The dip is the lowest clear local minimum from 390 to 750 nm, and its place is only rough.", "The lowest plasmon is taken as the first energy at which ε₁ rises through zero with an ε₂ under 2, or under 5 if that zero is sharp. The strongest peak of energy loss can lie far higher."], "structure": {"cell": {"a": 3.251, "c": 39.697}, "sites": [["Sc", "3a", 0, 0, 0], ["Hf", "6c", 0, 0, 0.2], ["Hf", "6c", 0, 0, 0.3999], ["C", "3b", 0, 0, 0.5], ["C", "6c", 0, 0, 0.0982], ["N", "6c", 0, 0, 0.3009]], "relaxed_in": "r²SCAN", "starting_structure": "a calculated one, made by putting other elements into a structure from the Materials Project or the Crystallography Open Database and relaxing it with the learned potential PET-OMat"}, "values": {"unscreened_plasma_energy_of_free_electrons_eV": 4.22, "least_unscreened_plasma_energy_over_polarisations_eV": 3.1, "polarisation_of_plasmon_and_onset": "across c", "lowest_plasmon_eV": 1.23, "interband_onset_eV": null, "width_of_clear_window_above_plasmon_eV": 0.0, "reflectance_percent": {"450 nm": 35, "550 nm": 35, "633 nm": 28, "650 nm": 29}, "permittivity_at_633_nm": {"ε1": 5.9, "ε2": 6.5}, "dip_in_reflectance": {"wavelength_nm": 630, "reflectance_percent": 28}, "interband_ε2": {"0.5 eV": 30, "0.75 eV": 17, "1 eV": 6.3, "1.25 eV": 3.9, "1.5 eV": 7.2, "2 eV": 6.1, "3 eV": 8.5, "5 eV": 8.0}, "colour_CIELAB": {"L*": 65, "a*": -7, "b*": -2, "C*": 7}, "sunlight_absorbed_by_an_opaque_piece_percent": 58, "daylight_through_a_10_nm_film_percent": 44, "width_of_hyperbolic_range_eV": 0.0, "absorption_of_a_small_sphere_in_water_um2_per_um3": {"400 to 700 nm": 13, "700 to 1350 nm": 13}, "mean_interband_ε2_from_800_to_2500_nm": 11}, "ground_state": {"method": "r²SCAN", "program": "dft", "energy_above_hull_meV_per_atom": 4, "magnetic_order": "none"}, "notes_on_the_results": {"notes": ["The free electrons' plasma energy is 4.22 eV (4.7 across c and 3.1 along c). The plasmon is given for light polarised across c, where the crystal conducts best. With the transitions between bands, the lowest plasmon lies at 1.23 eV, where that polarisation's ε₁ rises through zero and ε₂, with the free electrons' part, is 4.2. With such a loss a zero counts only if its width is under a fifth of its energy, and this one's width is 0.22 eV, which depends on the assumed damping. By axis, the lowest plasmons are: 1.23 eV across c and 1.34 eV (a zero at 0.35 eV is too damped) along c.", "Up to 8 eV, the mean ε₂ of the transitions between bands has local peaks of 30 at 0.5 eV, 8.1 at 1.6 eV and 10 at 2.5 eV. For light polarised across c, the ε₂ of the transitions between bands is already over 1 at 0.3 eV, the lowest energy that is looked at, so no onset is given. It is over 1 at the plasmon, so no clear window, in which it would stay under 1, opens there.", "At 633 nm, depending on the polarisation, it reflects 26% across c and 33% along c, a contrast of 6 points by the unrounded values.", "Between 0.5 and 5 eV, a small sphere of it in water absorbs with its most prominent peak at 1.16 eV, where its cross-section for each volume is 25 μm² per μm³ and ε is −2.9 + 4.1i for the polarisation that absorbs most. By 5 eV that cross-section has risen further, to 34. The sphere's plasmon needs ε₁ near −3.5 and a small ε₂.", "From 0.35 eV to 0.48 eV, ε₁ is negative for one polarisation and positive for another, and that is the widest of several such stretches. But to count as hyperbolic it has to be larger in size than ε₂ in both, and no such range is 0.05 eV wide. Within that stretch it comes nearest at 0.40 eV, where ε is −107 + 42i across c and 7.2 + 68i along c."]}, "run_times": {"this_property": ["r²SCAN single point with independent-particle optics (10 atoms, 675 k-points, 135 bands, k·p interpolation between the k-points): 1.7 min on 4 vCPUs (AMD EPYC)."]}}